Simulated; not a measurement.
{"formula": "Ca3Ga2Sn2", "space_group": "Immm", "property": "Bader charges", "method": {"name": "r²SCAN, with Bader's analysis of the density", "program": "our DFT code", "known_error": "In our tests on over 100 crystals, our DFT code's and VASP's mean charges of an element differed by 0.01 e in the median, and by about 0.3 e at most, in perchlorates, where our DFT code's match a calculation with all the electrons."}, "notes": ["A Bader charge is not an oxidation state: in a salt it's usually smaller, and in an alloy it also counts how the atoms share the space.", "Our own script averages the atoms' charges, and gives any maximum of the density on a bond between two like atoms of a non-metal or metalloid to those atoms.", "Electrons between the atoms, as in an electride, count as an atom's unless the density has a maximum there.", "The values leave out spin–orbit coupling."], "values": {"mean_charges_e": {"Ca": 1.38, "Ga": -0.7, "Sn": -1.37}, "mean_basin_volumes_Å3": {"Ca": 16.0, "Ga": 27.6, "Sn": 43.9}}, "structure": {"cell": {"a": 4.338, "b": 4.659, "c": 18.908}, "sites": [["Ca", "2a", 0, 0, 0], ["Ca", "4j", 0.5, 0, 0.181], ["Ga", "4i", 0, 0, 0.4369], ["Sn", "4j", 0.5, 0, 0.355]], "relaxed_in": "r²SCAN", "starting_structure": "a calculated one from the Open Quantum Materials Database"}, "ground_state": {"method": "r²SCAN", "program": "our DFT code", "energy_above_hull_meV_per_atom": 10, "magnetic_order": "none"}, "run_times": {"this_property": ["Our DFT code, r²SCAN single point with Bader charges (7 atoms, 512 k-points): 21 s on 4 vCPUs (AMD EPYC)."]}}